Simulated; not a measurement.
{"formula": "Sc3MgRu2", "space_group": "P4/mmm", "property": "barrier to an atom's migration", "of": {"atom": "Sc", "mechanism": "interstitial", "path": "the easiest"}, "method": {"name": "a search for hops in the learned potential PET-MAD, which gave no path to be calculated in r²SCAN", "program": "UPET 0.3.1 and ASE 3.30", "known_error": "For self-interstitials in our tests, plain r²SCAN was within 0.06 eV of the measured barrier in four pure metals, and 0.8 eV above it in platinum."}, "notes": ["The search ran in the learned potential PET-MAD, in a supercell of 54 atoms that repeats every 9.7 Å, with the crystal's lattice held. The interstitial and its saddles were then relaxed again in a cell of 216 atoms (17.5 Å), whose energies are given.", "Within one search, any second potential only recalculates the energies, with no atom moved, and its figures aren't given here."], "structure": {"cell": {"a": 3.243, "c": 10.777}, "sites": [["Sc", "1a", 0, 0, 0], ["Sc", "2g", 0, 0, 0.2852], ["Mg", "1d", 0.5, 0.5, 0.5], ["Ru", "2h", 0.5, 0.5, 0.1528]], "relaxed_in": "r²SCAN", "starting_structure": "a calculated one from the Materials Project"}, "values": {"barrier_eV": null}, "ground_state": {"method": "r²SCAN", "program": "dft", "energy_above_hull_meV_per_atom": 0, "magnetic_order": "none"}, "notes_on_the_results": {"notes": ["No barrier is given, since in the learned potential PET-MAD the extra Sc takes a site of Ru and pushes that atom out, which would then move on in its place.", "The interstitial can rest in several forms. Form A is at (0.50, 0.50, 0.14), with 1 Ru at 2.42 Å and 8 Sc at 2.83 to 3.04 Å (1 atom of Ru has moved 2.3 Å). Form B, which is 0.34 eV higher, is at (0.29, 0.29, 0.50), with 3 Mg at 2.52 to 2.83 Å and 2 Sc at 2.82 Å (1 atom of Mg has moved 1.5 Å). Form C, which is 0.05 eV higher, is at (0.16, 0.50, 0.42), with 2 Mg at 2.47 to 2.69 Å and 2 Sc at 2.55 to 2.60 Å (1 atom of Mg has moved 1.1 Å).", "Energies are counted from the interstitial's lowest form. The interstitial's lowest hops are one from form B to form B, of 1.87 Å along a, with its saddle at 0.50 eV (0.71 in the smaller cell); one from form C to form B, of 1.13 Å, at 0.50 eV (0.71 in the smaller cell); one from form C to form C, of 1.07 Å in the ab plane, at 0.72 eV in the smaller cell; one from form C to form B, of 1.79 Å, at 0.72 eV in the smaller cell; one from form A to form A, of 2.93 Å, at 0.95 eV. A saddle that is given only for the smaller cell couldn't be followed into the larger. Of 40 candidate hops, 30 were followed to a saddle, and 15 of those proved to be several hops in a row.", "As the potential relaxes them, without DFT, the hops that it followed to a saddle cross the crystal in the ab plane at 0.50 eV, which fails a check and may be far off. That figure doesn't count as a value. Halfway along, and roughly relaxed by the potential in the smaller cell, one hop whose saddle wasn't reached lies at 0.78 eV. The search broke down there, so that is no result. Every barrier, place, length and energy here, but the perfect crystal's, comes from structures that the learned potential relaxed and DFT didn't."]}, "run_times": {"this_property": ["The learned potential PET-MAD, relaxations and nudged elastic bands for an interstitial's hops (55 atoms, at least 30 paths, minima and saddles relaxed again with 217 atoms): 49 min on 16 vCPUs (AMD EPYC)."]}}